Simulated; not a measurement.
{"formula": "Ge4SiS6", "space_group": "Cc", "property": "surface energy and band edges", "of": {"face": "(1 0 -1)", "terminations": ["half a plane of Ge, with half a plane of Ge at 0.55 Å, half a plane of S at 1.04 Å, half a plane of S at 1.60 Å, half a plane of S at 2.01 Å, half a plane of S at 2.23 Å, half a plane of Si at 3.00 Å, half a plane of Ge at 3.26 Å, half a plane of S at 4.14 Å, half a plane of S at 4.49 Å and Ge at 5.33 Å beneath it as cut", "half a plane of S, with half a plane of S at 0.34 Å, half a plane of Ge at 1.23 Å, half a plane of Si at 1.49 Å, half a plane of S at 2.26 Å, half a plane of S at 2.48 Å, half a plane of S at 2.89 Å, half a plane of S at 3.44 Å, half a plane of Ge at 3.94 Å, half a plane of Ge at 4.48 Å and S at 5.33 Å beneath it as cut"]}, "method": {"name": "r²SCAN+rVV10 on a slab", "program": "dft"}, "notes": ["The cut isn't flat, but goes round some atoms.", "The cut breaks 2.0 Ge–S (2.49 Å) bonds per nm², besides 2.0 Ge–S (3.14 Å) contacts, for the two new faces together.", "The slab's two sides differ, so its energy and stress are their means, and any pair of numbers is in the order of the terminations.", "The slab is bare and stoichiometric. A learned potential (PET-OMat) chose its cut.", "The remaining notes are on the crystal's structure and ground state.", "The gap in r²SCAN+rVV10 is typically 20 to 30% too narrow, by our tests."], "caution": "Some of these results are doubtful; see the notes after them.", "values": {"mean_surface_energy_J_per_m2": null, "ionisation_energy_eV": null, "electron_affinity_eV": null}, "structure": {"cell": {"a": 13.762, "b": 6.585, "c": 12.298, "beta": 110.94}, "sites": [["Ge", "4a", 0, 0.0534, 0], ["Ge", "4a", 0.0424, 0.3742, 0.2851], ["Ge", "4a", 0.2261, 0.2797, 0.7194], ["Ge", "4a", 0.3701, 0.0943, 0.0613], ["Si", "4a", 0.3175, 0.2331, 0.2897], ["S", "4a", 0.0644, 0.2469, 0.4642], ["S", "4a", 0.2306, 0.2474, 0.11], ["S", "4a", 0.2505, 0.0004, 0.8622], ["S", "4a", 0.3068, 0.4968, 0.3863], ["S", "4a", 0.3717, 0.2288, 0.6609], ["S", "4a", 0.4812, 0.2301, 0.3225]], "relaxed_in": "r²SCAN+rVV10", "starting_structure": "a calculated one from the Alexandria database", "slab": {"atoms": 88, "thickness_A": 21.3, "surface_cell": {"a": 6.58, "b": 14.82, "gamma": 90.0}}}, "ground_state": {"method": "r²SCAN+rVV10", "program": "dft", "energy_above_hull_meV_per_atom": 123, "magnetic_order": "none"}, "notes_on_the_results": {"notes": ["As cut, the slab has an electric field inside, from a polar cut or from charge that passes between its sides, and it wasn't relaxed. Another termination of this face needn't have one. Such a field tilts a slab's levels, and makes its energy depend on its thickness. So its figures are unreliable, and none is given as a value."], "on_the_method": {"known_error": "None applies, since it gives no value."}}, "run_times": {"this_property": ["The learned potential PET-OMat, first guess at the structure, which DFT may not use (22 atoms): 12 s on 4 vCPUs (Intel Xeon).", "The learned potential PET-OMat, screening and relaxations of candidate slabs, 5 runs (at most 128 atoms): from 53 s (1 face) to 5.8 min (14 faces) on 16 vCPUs, summing to 13 min.", "r²SCAN+rVV10 single point, 26 runs: from 9 s (22 atoms, 32 k-points) to 7.8 min (110 atoms, 36 k-points, cell with vacuum) on 16 vCPUs (AMD EPYC), summing to 47 min.", "r²SCAN+rVV10 single point (44 atoms, 2 k-points, cell with vacuum): 24 s on 4 vCPUs (AMD EPYC).", "r²SCAN+rVV10 relaxation in a fixed cell, 2 runs (6 k-points, cell with vacuum, 6 steps): 31 s (44 atoms) and 57 s (66 atoms) on 16 vCPUs (AMD EPYC).", "r²SCAN+rVV10 single point with band energies (66 atoms, 8 k-points, bands at 14 k-points, cell with vacuum): 91 s on 16 vCPUs (AMD EPYC).", "r²SCAN+rVV10 single point with band energies, 2 runs (22 atoms, bands at 1 k-point): 15 s (15 k-points) and 19 s (24 k-points) on 4 vCPUs (AMD EPYC).", "HSE06 single point with band energies (22 atoms, 24 k-points, bands at 3 k-points): 19 s on 32 vCPUs (AMD EPYC).", "HSE06 single point (44 atoms, 2 k-points, cell with vacuum): 30 s on 16 vCPUs (AMD EPYC).", "Together these used 17 vCPU-hours.", "These runs were for 7 cuts of its faces together."]}}